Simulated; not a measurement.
{"material": "amorphous Ti₀.₈La₀.₂O₁.₃₈N₀.₃₅ on 4H-SiC", "family": "amorphous insulators on GaN and silicon carbide", "design": {"channel": "4H-SiC", "host": "Ti", "guest": "La", "share": 0.2, "nitrogen": 0.2}, "what": "one cell of amorphous Ti₀.₈La₀.₂O₁.₃₈N₀.₃₅", "formula": "La8Ti32N14O55", "method": "Quenched from the melt with the learned potential PET-MAD, which also gave the vibrations, and relaxed with its cell in r²SCAN (our DFT code). The gap with vibrations is from one snapshot, so its difference from the gap at rest is noisy. A gap is at Γ. It passes over one filled level for every 20 anions, and up to as many empty ones that are spread over fewer than ten atoms. The optical permittivity is from r²SCAN in VASP.", "check_against_measurements": {"summary": "Barriers for holes were compared with 18 photoemission values from three groups, mostly of simple oxides on GaN. A change of insulator within one group's values was 0.63 eV off, against 1.03 eV for predicting no change, but among the metal oxides alone it was hardly better than predicting no change. Barriers for electrons failed the same check (1.6 eV off, no better than no change), and oxynitrides, the interface's own dipole and the other properties are unchecked.", "properties": {"barrier for holes": {"bar": "missed, with an error in a change of 0.63 eV, where 0.5 was allowed and predicting no change gives 1.03", "least_change_taken_as_resolved": "0.65 eV"}}, "failed": {"barrier for electrons": "an error in a change of 1.63 eV, against a bar of 0.50 and 1.60 for predicting no change"}}, "known_limit": "Against 12 measured cases on GaN and SiC, ten of this method's conduction edges were within about 0.8 eV, as often high as low. MgO's was about 3 eV too low, and that of an oxide of Al and Ti 1.5 eV too high. So a change in the barrier for electrons between insulators was no better than predicting none.", "caveats": ["By our own rule, a cell is partly crystallised if its cations' strongest Bragg peak is over half a perfect crystal's. Glassy ones have 0.15 to 0.4 of it, and some lie between.", "The hybrid's gaps of these glasses can miss those of real films by about 2 eV either way. Silica's is 9.9 eV against a measured 8.9 (Afanas'ev and Stesmans, 2000), and MgO's barriers on GaN are 2.3 eV for holes and 0.1 for electrons, against a measured 1.2 and 2.8 (Supardan and colleagues, 2019)."], "quench_ps": 13.8, "partly_crystallised": false, "gap_ev": {"r2scan": 2.717, "hse06": 3.661, "dielectric_dependent_pbe0": 3.905, "dielectric_dependent_pbe0_with_vibrations": 3.881}, "cations": {"La": {"anions_around": 8.0, "median_bond_angstrom": 2.554}, "Ti": {"anions_around": 5.312, "median_bond_angstrom": 1.943}}, "largest_force_left_ev_angstrom": 0.039, "structure_from_learned_potential": {"lattice_angstrom": [[11.292, 0.0, 0.0], [0.0, 11.292, 0.0], [0.0, 0.0, 11.292]], "sites_fractional": [["La", 0.495, 0.6868, 0.6789], ["O", 0.6185, 0.3869, 0.2006], ["O", 0.5312, 0.5631, 0.0557], ["Ti", 0.4377, 0.9479, 0.9569], ["Ti", 0.5987, 0.9397, 0.4573], ["O", 0.768, 0.2718, 0.3411], ["N", 0.031, 0.2682, 0.5081], ["Ti", 0.7903, 0.2104, 0.7679], ["Ti", 0.0923, 0.7083, 0.1227], ["O", 0.163, 0.961, 0.8727], ["O", 0.351, 0.9118, 0.1112], ["O", 0.3169, 0.5566, 0.7837], ["N", 0.7102, 0.5813, 0.2615], ["Ti", 0.4081, 0.6748, 0.4021], ["N", 0.6968, 0.0284, 0.6668], ["Ti", 0.2144, 0.5786, 0.6541], ["O", 0.3199, 0.1327, 0.5261], ["Ti", 0.7838, 0.4103, 0.2494], ["O", 0.0025, 0.9344, 0.3658], ["O", 0.7664, 0.0575, 0.1255], ["N", 0.3307, 0.6142, 0.5457], ["O", 0.2784, 0.901, 0.4033], ["N", 0.178, 0.3169, 0.8683], ["Ti", 0.05, 0.1062, 0.4529], ["Ti", 0.837, 0.0061, 0.5889], ["O", 0.9136, 0.1194, 0.6926], ["Ti", 0.1297, 0.3951, 0.493], ["O", 0.139, 0.857, 0.1799], ["N", 0.4958, 0.5312, 0.3931], ["O", 0.747, 0.6297, 0.0158], ["N", 0.8495, 0.4672, 0.4164], ["Ti", 0.4085, 0.4313, 0.4894], ["Ti", 0.1545, 0.8099, 0.3398], ["Ti", 0.7293, 0.5829, 0.4338], ["Ti", 0.0209, 0.668, 0.8677], ["La", 0.34, 0.5641, 0.9969], ["La", 0.6508, 0.407, 0.9783], ["O", 0.3871, 0.8119, 0.8718], ["O", 0.7976, 0.8173, 0.2047], ["O", 0.1727, 0.726, 0.962], ["O", 0.4699, 0.2834, 0.4343], ["La", 0.204, 0.0753, 0.1357], ["O", 0.0664, 0.5356, 0.5612], ["O", 0.8174, 0.298, 0.1087], ["Ti", 0.0809, 0.842, 0.6171], ["La", 0.0301, 0.3821, 0.0171], ["O", 0.4954, 0.408, 0.6357], ["O", 0.5224, 0.7637, 0.4775], ["O", 0.3708, 0.4736, 0.1897], ["La", 0.5993, 0.1717, 0.2434], ["Ti", 0.8522, 0.1669, 0.0138], ["O", 0.1194, 0.0131, 0.5718], ["Ti", 0.7344, 0.9089, 0.0798], ["O", 0.3815, 0.1503, 0.2464], ["N", 0.1183, 0.7227, 0.7348], ["Ti", 0.7352, 0.6954, 0.8641], ["O", 0.8471, 0.695, 0.4537], ["O", 0.0113, 0.1393, 0.0232], ["O", 0.3723, 0.2133, 0.7589], ["O", 0.0498, 0.5215, 0.8676], ["Ti", 0.5332, 0.5327, 0.2166], ["Ti", 0.2178, 0.44, 0.2401], ["O", 0.7637, 0.0868, 0.8906], ["O", 0.3539, 0.1013, 0.9864], ["N", 0.5249, 0.0402, 0.8485], ["O", 0.1607, 0.1324, 0.3383], ["O", 0.6293, 0.2912, 0.7984], ["Ti", 0.4627, 0.1978, 0.9146], ["Ti", 0.8836, 0.8303, 0.35], ["N", 0.2696, 0.3718, 0.3947], ["O", 0.9607, 0.7044, 0.0331], ["O", 0.2619, 0.8707, 0.6645], ["O", 0.1561, 0.5534, 0.121], ["O", 0.0819, 0.7493, 0.4875], ["Ti", 0.8329, 0.6437, 0.1528], ["O", 0.778, 0.86, 0.9335], ["Ti", 0.3226, 0.2102, 0.3796], ["La", 0.5256, 0.1715, 0.6195], ["O", 0.4696, 0.7021, 0.236], ["Ti", 0.3068, 0.361, 0.7891], ["N", 0.9927, 0.7009, 0.276], ["Ti", 0.6701, 0.9651, 0.8166], ["O", 0.4697, 0.9617, 0.5722], ["O", 0.9006, 0.497, 0.1596], ["N", 0.8794, 0.2818, 0.8791], ["O", 0.6468, 0.5501, 0.8096], ["Ti", 0.4786, 0.8551, 0.1859], ["O", 0.5707, 0.2181, 0.0313], ["O", 0.9288, 0.8815, 0.6437], ["Ti", 0.9872, 0.5928, 0.4183], ["O", 0.0794, 0.4765, 0.3447], ["O", 0.871, 0.6752, 0.7958], ["O", 0.7626, 0.903, 0.4524], ["N", 0.5703, 0.8926, 0.0529], ["Ti", 0.3099, 0.971, 0.5444], ["O", 0.6152, 0.0945, 0.444], ["N", 0.7585, 0.3173, 0.6142], ["La", 0.0905, 0.1458, 0.7978], ["O", 0.2402, 0.4057, 0.6272], ["O", 0.5509, 0.9422, 0.2996], ["Ti", 0.8539, 0.2918, 0.4823], ["O", 0.6345, 0.7987, 0.7765], ["O", 0.6634, 0.5666, 0.5836], ["O", 0.8813, 0.1118, 0.4625], ["Ti", 0.6502, 0.4305, 0.682], ["O", 0.2481, 0.6842, 0.3189], ["O", 0.4215, 0.3726, 0.9185], ["Ti", 0.2263, 0.8255, 0.8332], ["O", 0.1758, 0.3133, 0.1599]]}, "structure_after_r2scan": {"lattice_angstrom": [[11.305, 0.071, 0.032], [0.071, 11.229, -0.031], [0.032, -0.031, 11.326]], "sites_fractional": [["La", 0.5076, 0.699, 0.6743], ["O", 0.604, 0.3901, 0.2125], ["O", 0.5276, 0.5665, 0.0634], ["Ti", 0.4401, 0.9508, 0.9495], ["Ti", 0.6064, 0.9146, 0.4393], ["O", 0.7406, 0.2879, 0.3768], ["N", 0.0336, 0.2704, 0.494], ["Ti", 0.795, 0.2232, 0.7916], ["Ti", 0.0897, 0.6976, 0.1262], ["O", 0.1673, 0.9766, 0.8949], ["O", 0.349, 0.9181, 0.0985], ["O", 0.3243, 0.5608, 0.7748], ["N", 0.703, 0.5798, 0.2753], ["Ti", 0.3939, 0.6825, 0.4055], ["N", 0.7206, 0.052, 0.6819], ["Ti", 0.2202, 0.6013, 0.6511], ["O", 0.321, 0.0958, 0.526], ["Ti", 0.77, 0.4076, 0.2632], ["O", 0.9885, 0.9526, 0.3381], ["O", 0.7526, 0.0447, 0.129], ["N", 0.3198, 0.6916, 0.5648], ["O", 0.3006, 0.8823, 0.3955], ["N", 0.1793, 0.3163, 0.8341], ["Ti", 0.0339, 0.105, 0.4285], ["Ti", 0.8699, 0.0368, 0.6196], ["O", 0.9373, 0.1444, 0.7215], ["Ti", 0.1365, 0.3944, 0.4796], ["O", 0.145, 0.8477, 0.1791], ["N", 0.4554, 0.5294, 0.3979], ["O", 0.7387, 0.6428, 0.0243], ["N", 0.8596, 0.4711, 0.4197], ["Ti", 0.4051, 0.4024, 0.4863], ["Ti", 0.1614, 0.8126, 0.3371], ["Ti", 0.7388, 0.5894, 0.4419], ["Ti", 0.0249, 0.6685, 0.8671], ["La", 0.3409, 0.5649, 0.9901], ["La", 0.6584, 0.4109, 0.9909], ["O", 0.3828, 0.8234, 0.8554], ["O", 0.7966, 0.8089, 0.2072], ["O", 0.1713, 0.7303, 0.9614], ["O", 0.4666, 0.2604, 0.4345], ["La", 0.1969, 0.0755, 0.1153], ["O", 0.0847, 0.5487, 0.5471], ["O", 0.785, 0.2743, 0.1513], ["Ti", 0.0694, 0.8506, 0.6194], ["La", 0.0395, 0.3724, 0.9945], ["O", 0.5021, 0.394, 0.6296], ["O", 0.5389, 0.7517, 0.4588], ["O", 0.3671, 0.4669, 0.1812], ["La", 0.6036, 0.1681, 0.2518], ["Ti", 0.8424, 0.1683, 0.0377], ["O", 0.0718, 0.0199, 0.5569], ["Ti", 0.7249, 0.8956, 0.085], ["O", 0.3873, 0.1337, 0.2435], ["N", 0.121, 0.7334, 0.7344], ["Ti", 0.7373, 0.699, 0.8683], ["O", 0.8561, 0.6957, 0.4591], ["O", 0.9993, 0.1537, 0.051], ["O", 0.3694, 0.2113, 0.7433], ["O", 0.067, 0.525, 0.8574], ["Ti", 0.5192, 0.5332, 0.2219], ["Ti", 0.2185, 0.4242, 0.2302], ["O", 0.7744, 0.0923, 0.9023], ["O", 0.3595, 0.1081, 0.9763], ["N", 0.5362, 0.0443, 0.8469], ["O", 0.1654, 0.1155, 0.3284], ["O", 0.6286, 0.2918, 0.8055], ["Ti", 0.4721, 0.2046, 0.913], ["Ti", 0.8863, 0.8324, 0.3469], ["N", 0.2678, 0.3459, 0.3816], ["O", 0.9607, 0.6883, 0.0334], ["O", 0.23, 0.9194, 0.6758], ["O", 0.1568, 0.5439, 0.1128], ["O", 0.0635, 0.7784, 0.4755], ["Ti", 0.8299, 0.636, 0.1567], ["O", 0.7827, 0.8632, 0.9386], ["Ti", 0.3189, 0.1802, 0.3747], ["La", 0.5356, 0.1578, 0.6222], ["O", 0.4486, 0.7041, 0.2363], ["Ti", 0.3152, 0.367, 0.7733], ["N", 0.9871, 0.6913, 0.2688], ["Ti", 0.6849, 0.9724, 0.8213], ["O", 0.4846, 0.9255, 0.5888], ["O", 0.8767, 0.4791, 0.1491], ["N", 0.8484, 0.3047, 0.9201], ["O", 0.6455, 0.5554, 0.8136], ["Ti", 0.4706, 0.8541, 0.1787], ["O", 0.567, 0.2238, 0.0351], ["O", 0.9249, 0.8869, 0.6706], ["Ti", 0.9922, 0.5925, 0.413], ["O", 0.084, 0.4691, 0.3358], ["O", 0.873, 0.6668, 0.8018], ["O", 0.7656, 0.8979, 0.4425], ["N", 0.5628, 0.8738, 0.0424], ["Ti", 0.3326, 0.9367, 0.5478], ["O", 0.5989, 0.0724, 0.4466], ["N", 0.7764, 0.3315, 0.6385], ["La", 0.1595, 0.1324, 0.7427], ["O", 0.2656, 0.4211, 0.601], ["O", 0.5709, 0.9306, 0.2787], ["Ti", 0.854, 0.3033, 0.4959], ["O", 0.6467, 0.8061, 0.7763], ["O", 0.6571, 0.5628, 0.5818], ["O", 0.8692, 0.1232, 0.4754], ["Ti", 0.6493, 0.4322, 0.689], ["O", 0.2315, 0.6724, 0.3266], ["O", 0.417, 0.375, 0.91], ["Ti", 0.2201, 0.8375, 0.8413], ["O", 0.1803, 0.3021, 0.1405]]}, "run_times": ["r²SCAN and HSE06 on the channel's crystal in our DFT code (8 atoms): 8 s on 16 vCPUs (Intel Xeon).", "melt, quench and vibrations of the glass with PET-MAD, 6 runs (109 atoms): 1,960 to 2,066 s each on 4 vCPUs (AMD EPYC).", "r²SCAN relaxation of the glass in our DFT code, 6 runs (109 atoms): 260 to 819 s each on 16 vCPUs (AMD EPYC, Intel Xeon).", "levels of the glass in our DFT code, once with HSE06 and twice with dielectric-dependent PBE0, 6 runs (109 atoms): 395 to 1,138 s each on 16 vCPUs (AMD EPYC, Intel Xeon).", "melt and quench of the insulator on the channel with PET-MAD, 10 runs (277 atoms): 1,145 to 2,406 s each on 16 vCPUs (AMD EPYC).", "r²SCAN relaxation of the stack in our DFT code, 10 runs (373 atoms): 278 to 535 s each on 16 vCPUs (AMD EPYC, Intel Xeon)."]}